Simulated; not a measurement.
{"formula": "BaAuAmSe3", "space_group": "Cmcm", "property": "magnetic ground state among collinear orders", "method": {"name": "r²SCAN+rVV10", "program": "dft", "known_error": "On compounds of Ce, Yb and the actinides in our tests, it told rightly whether a magnet has a net moment or is an antiferromagnet in 29 of 41, and gave moments to 30 of 43 that have no magnetic order."}, "notes": ["The moments are spins alone, and a site's is that within a sphere whose radius is about 0.4 of its atom's shortest bond.", "A label such as Se1 counts that element's sites, in the structure's order.", "The values with spin–orbit coupling rest on a further run, with no atom moved and the spins started along c. All the others leave it out.", "The polarisation is averaged over about 0.1 eV.", "Nearly all the compounds of Am from which the hull is built are copies of like elements' compounds, so a missing competing phase is likelier than usual.", "A partly filled 5f shell has several states in r²SCAN, and a calculation can end in one that is up to 0.1 eV per atom above the lowest, with another gap and another ranking of the magnetic orders. In our tests against measurement, r²SCAN bound trivalent americium too weakly, by about 0.8 eV for each Am atom, and tetravalent by 0.4. So it can make americium divalent where it really isn't.", "The moments on americium are the spins alone, without the orbital moment. In trivalent americium, the usual kind, the orbital moment cancels the spin, so americium may really have no moment.", "r²SCAN+rVV10 can give a metal moments that are too large, or that the real one lacks, and can choose the wrong order."], "caution": "Some of these results are doubtful; see the notes after them.", "values": {"magnetic_order": "ferromagnetic", "kind_of_order_is_decided_in_this_method": true, "net_moment_μB_per_formula_unit": 6.0, "magnetisation_T": 0.43, "site_moments_μB": {"Au": -0.06, "Am": 6.04, "Se1": -0.1, "Se2": -0.08}, "spin_polarisation_at_fermi_level_percent": 100, "whole_band_gap_of_the_insulating_spin_eV": 1.86, "with_spin_orbit": {"sizes_of_spin_moments_μB": {"Am": 5.82}, "net_spin_moment_μB_per_formula_unit": 5.85}, "without_it_on_the_same_k_points": {"sizes_of_spin_moments_μB": {"Am": 6.04}, "net_spin_moment_μB_per_formula_unit": 6.0}, "list_of_orders": [{"order": "parallel spins", "energy_meV_per_magnetic_atom": 0}, {"order": "spins opposed in none of the Am–Am pairs at 4.25 Å, none at 5.36 Å and all at 7.43 Å", "energy_meV_per_magnetic_atom": 4.7}, {"order": "spins opposed in half of the Am–Am pairs at 4.25 Å, none at 5.36 Å and 1/4 at 7.43 Å", "energy_meV_per_magnetic_atom": 13.4}, {"order": "spins opposed in none of the Am–Am pairs at 4.25 Å, half at 5.36 Å and none at 7.43 Å", "energy_meV_per_magnetic_atom": 22}, {"order": "spins opposed in all of the Am–Am pairs at 4.25 Å, none at 5.36 Å and half at 7.43 Å", "energy_meV_per_magnetic_atom": 24}]}, "structure": {"cell": {"a": 4.25, "b": 14.242, "c": 10.71}, "sites": [["Ba", "4c", 0, 0.2494, 0.25], ["Au", "4c", 0, 0.5353, 0.25], ["Am", "4a", 0, 0, 0], ["Se", "4c", 0, 0.9214, 0.25], ["Se", "8f", 0, 0.3588, 0.5532]], "relaxed_in": "r²SCAN+rVV10", "starting_structure": "a guess, made by putting other elements into another crystal's structure, with its cell estimated from like compounds, by learned potentials and a fit to DFT's volumes"}, "ground_state": {"method": "r²SCAN+rVV10", "program": "dft", "energy_above_hull_meV_per_atom": 0}, "notes_on_the_results": {"notes": ["By their coarse meshes of k-points, the list's energies can be several meV off.", "This is the lowest state found from ten collinear starts. The list's distances and energies, per Am, are from rougher runs with fewer k-points, on the structure relaxed from parallel spins. With the full k-points, and relaxed only where that promised a gain, the best other state lies 5.2 meV per Am higher. The list leaves out further states, from +25 up.", "It is a half-metal, with its gap in the minority spin. r²SCAN puts the filled 5f levels of americium too high and the empty ones too low, which can close a gap, and then makes its magnetic order and spin polarisation unreliable."]}}